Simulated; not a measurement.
{"formula": "BaBiBS4", "space_group": "C2/m", "property": "point defect", "of": {"defect": "S vacancy", "site": ["S", "4i", 0.3397, 0, 0.9546]}, "method": {"name": "HSE06 supercell at one k-point, with the atoms held where r²SCAN left them after a search in PBEsol, and corrected for its size", "program": "VASP 6.6.1, with our DFT code for the band gap and the permittivities, and pydefect 0.10.1 for the correction", "known_error": "Seven anion vacancies' levels were 0.5 eV from measured ones on average."}, "notes": ["In such a compound of Bi, HSE06's gap may be too wide as well as too narrow, and the levels' depths err with it.", "The remaining notes are on the crystal's structure and ground state.", "Without spin–orbit coupling, the gap in r²SCAN of a compound of Pb, Bi or Po can be far wider than the real one, as it is in PbTe and Bi₂Te₃.", "With spin–orbit coupling a gap in r²SCAN is usually too narrow, so it needn't be nearer the real one than the gap without."], "values": {"host_band_gap_eV": 2.79, "stable_charges": [2, 0, -2], "transition_levels": [{"charges": "+2/0", "above_valence_band_eV": 1.77, "below_conduction_band_eV": 1.01}, {"charges": "0/-2", "above_valence_band_eV": 1.8, "below_conduction_band_eV": 0.98}]}, "structure": {"cell": {"a": 15.173, "b": 6.269, "c": 7.676, "beta": 101.29}, "sites": [["Ba", "4i", 0.1805, 0, 0.1905], ["Bi", "4i", 0.4515, 0, 0.2419], ["B", "4i", 0.1041, 0, 0.656], ["S", "4i", 0.0348, 0, 0.82], ["S", "4i", 0.3397, 0, 0.9546], ["S", "8j", 0.1395, 0.2477, 0.5708]], "relaxed_in": "r²SCAN", "starting_structure": "a measured one from the Crystallography Open Database"}, "ground_state": {"method": "r²SCAN", "program": "our DFT code", "energy_above_hull_meV_per_atom": 0, "magnetic_order": "none"}, "notes_on_the_results": {"notes": ["Charges from +2 to −2 were calculated, in a supercell of 56 atoms whose images lie 9.9 Å apart. There, at one mean-value k-point, away from Γ, VASP relaxed eleven defect structures with PBEsol, and then, with r²SCAN, the best at each charge that the defect held. A relaxation stops, often at its first step in the second functional, once it is predicted to gain under 4 meV more in the first or 8 meV in the second, and that gain is counted. One that runs out of steps may have up to 50 meV left. The size correction (after Kumagai and Oba) uses a static permittivity taken as 8 to over 200 by axis. In our DFT code's perturbation theory with r²SCAN a polar vibration is too near zero in frequency to fix the permittivity, and that vibration is taken as real and very soft. Of three sites it is on the one that is lowest at a charge of +2, by 0.21 and 0.48 eV in PBEsol. Its other charges were started only there, and on another site its levels may differ.", "VASP then ran HSE06 on five of the defect's structures and on the perfect cell, with the atoms held. Those are the states that were stable in r²SCAN or might become so, and the hybrid hasn't tested any other charge. The valence-band top is the perfect cell's highest level, moved by r²SCAN's step from its k-point to the true top, and the gap of 2.8 eV is HSE06's by our DFT code. These values leave out spin–orbit coupling, which narrows the ground state's gap by 0.31 eV.", "As the Fermi level rises through the gap, the defect's charge goes from +2 to 0, then −2. (+2/0) lies 1.77 eV above the valence-band top and 1.01 eV below the conduction-band bottom. It takes more than one electron at once (negative U), and there the charge +1 lies 0.12 eV higher. (0/−2) lies 1.80 eV above the valence-band top and 0.98 eV below the conduction-band bottom. It takes more than one electron at once (negative U), and there the charge −1 lies 0.27 eV higher.", "Counting from the valence-band top, the study from r²SCAN's energies, in the same gap, has (+2/0) at 1.74 eV; (0/−2) at 1.77 eV.", "At a charge of +2, its nearest Bi (at first 2.51 Å away) moves about 0.8 Å outwards. At a charge of 0, its nearest Bi (at first 2.51 Å away) moves about 0.15 Å inwards. At a charge of −2, its nearest Bi (at first 2.51 Å away) moves about 0.75 Å inwards."]}, "run_times": {"this_property": ["Our DFT code, r²SCAN single point (14 atoms, 30 k-points): 9 s on 4 vCPUs (AMD EPYC).", "Our DFT code, HSE06 single point with band energies (14 atoms, 30 k-points, bands at 5 k-points): 3.0 min on 16 vCPUs (AMD EPYC).", "Our DFT code, r²SCAN single point with band energies (14 atoms, 64 k-points, bands at 4 k-points): 15 s on 4 vCPUs (AMD EPYC).", "Our DFT code, r²SCAN DFPT Γ-point phonons, permittivity and Born charges with their ground state (14 atoms, 48 k-points, further k-points of its own for the field's response): 59 s on 16 vCPUs (AMD EPYC).", "Our DFT code, r²SCAN DFPT Γ-point phonons with their ground state (14 atoms, 192 k-points): 82 s on 16 vCPUs (AMD EPYC).", "pydefect, finite-size charge corrections, 18 runs: 3 to 6 s each on 4 vCPUs, summing to 86 s.", "Its runs, timed or not, include those on the perfect crystal, and the semilocal search for the defect's structures."]}}